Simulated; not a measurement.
{"formula": "Y2IrCu2", "space_group": "C2/m", "property": "Mössbauer parameters", "of": {"nucleus": "193Ir"}, "method": {"name": "r²SCAN", "program": "dft", "known_error": "These runs use's own PAW data, which differ from the ground state's."}, "notes": ["Spin–orbit coupling is left out, which can move the gradients at and beside Ir. In our tests it moved some heavy elements' by next to nothing, and Bi's in Bi₂Se₃ by over half."], "values": {"sites": {"Ir": {"isomer_shift_mm_per_s": 1.97, "quadrupole_splitting_mm_per_s": -3.11, "Vzz_1e21_V_per_m2": -18.9, "asymmetry": 0.63, "Vzz_axis": "towards a neighbouring Cu"}}}, "structure": {"cell": {"a": 9.96, "b": 4.027, "c": 10.746, "beta": 113.48}, "sites": [["Y", "4i", 0.0162, 0, 0.3414], ["Y", "4i", 0.1985, 0, 0.1239], ["Ir", "4i", 0.2848, 0, 0.6773], ["Cu", "4i", 0.3579, 0, 0.4501], ["Cu", "4i", 0.4823, 0, 0.1076]], "relaxed_in": "r²SCAN", "starting_structure": "a calculated one from the Alexandria database"}, "ground_state": {"method": "r²SCAN", "program": "dft", "energy_above_hull_meV_per_atom": 77, "magnetic_order": "none"}, "notes_on_the_results": {"notes": ["The parameters are for atoms at rest. Velocities are for the γ ray of 73 keV. The splitting has the sign of eQVzz, for the ground level's tabulated quadrupole moment Q of +751 mb (Stone, IAEA, INDC(NDS)-0833, 2021).", "By Löwdin's projections in the DFT code, Ir's d orbitals hold 8.30 electrons, and dxy + dx²−y² − (dxz + dyz)/2 − dz² is +0.03, with z along the axis of Vzz. These counts move charge from anions to cations, so they compare only between sites with like neighbours, and to about 0.03 electron. A positive imbalance makes Vzz more positive, but uneven p orbitals, which aren't counted, often outweigh it.", "The isomer shift is against Ir metal, from the density at the nucleus by a straight line that is fitted to the measured shifts of 7 sites. So few sites make the known error itself unsure, and five of them are complex ions, which we calculated in salts of our own choice."]}, "run_times": {"this_property": ["r²SCAN single point with electric field gradients (10 atoms, 2,304 k-points): 42 s on 16 vCPUs (Intel Xeon).", "r²SCAN single point with electric field gradients on a coarser k-mesh as a check (10 atoms, 1,024 k-points): 2.0 min on 4 vCPUs (Intel Xeon).", "r²SCAN single point (10 atoms, 540 k-points): 31 s on 16 vCPUs (Intel Xeon).", "Together these used 28 vCPU-minutes."]}}